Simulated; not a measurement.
{"formula": "Sn4Sb2AsSe", "space_group": "Fmm2", "property": "orbital make-up of the electronic states", "method": {"name": "r²SCAN+rVV10, with Löwdin's projections of the states", "program": "our DFT code", "known_error": "In our tests on 61 crystals, our DFT code and VASP agreed within 0.05 eV on a centre and 1 point on a share nine times in ten, but another choice of orbitals often changes a share by 10 to 60% of itself, and typically moves a centre by 0.1 eV, or by 0.3 for an early metal's d and 0.7 for a metal's p."}, "notes": ["Our DFT code projects the states on free atoms' orbitals, made orthogonal by Löwdin's method, and our own script averages over energy, so counts and shares are approximate.", "A shell's centre is the mean energy of the middle 80% of its filled states, over all its element's atoms, and its marks are the means around their 10% and 90% points. Its count includes its share of the bonds, so a formally empty shell has one too.", "Energies are from the Fermi level, and states are counted down to −17 eV. A shell may have gaps between its marks, so its centre is a mean and needn't be a level. Weight in a distant band can pull a mark far out, and the centre too.", "Densities of states are of both spins, and are converged to about 5%, except beside narrow peaks and in dips. Those at the Fermi level are averaged over about 0.1 eV, so beside a steep edge they take in its tail.", "The rest of the states lies in shells that aren't named, such as most elements' outer s, or in no orbital, as between the atoms.", "These states are calculated without spin–orbit coupling, which would split Sb 5p, Se 4p and Sn 5p."], "values": {"filled_shells": {"Sn 5s": {"electrons_per_atom": 1.6, "centre_eV": -6.73, "lower_mark_eV": -10.6, "upper_mark_eV": -1.6}, "Sn 5p": {"electrons_per_atom": 2.2, "centre_eV": null, "lower_mark_eV": null, "upper_mark_eV": -0.9}, "Sb 5s": {"electrons_per_atom": 1.6, "centre_eV": -9.38, "lower_mark_eV": -11.2, "upper_mark_eV": -4.3}, "Sb 5p": {"electrons_per_atom": 3.3, "centre_eV": -3.24, "lower_mark_eV": -7.5, "upper_mark_eV": -0.8}, "As 4s": {"electrons_per_atom": 1.7, "centre_eV": -10.75, "lower_mark_eV": -11.9, "upper_mark_eV": -5.3}, "As 4p": {"electrons_per_atom": 3.6, "centre_eV": -2.96, "lower_mark_eV": -7.1, "upper_mark_eV": -0.9}, "Se 4p": {"electrons_per_atom": 4.5, "centre_eV": -3.21, "lower_mark_eV": -6.3, "upper_mark_eV": -1.3}}, "states_at_the_fermi_level_per_eV_per_atom": 0.31, "mean_states_per_eV_per_atom_in_ranges_from_the_fermi_level": {"−1.5 to 0 eV": 0.44, "−0.3 to 0 eV": 0.36, "0 to 0.3 eV": 0.32, "0 to 1.5 eV": 0.3}, "shares_at_the_fermi_level_percent": {"Sn 5p": 32, "Sb 5p": 28, "Sn 5s": 18, "As 4p": 10, "Se 4p": 6, "Sb 5s": 2, "As 4s": 1, "the rest": 3}, "states_at_the_fermi_level_per_eV_per_atom_of_its_element": {"Sn 5s": 0.11, "Sn 5p": 0.19, "Sb 5s": 0.03, "Sb 5p": 0.34, "As 4s": 0.016, "As 4p": 0.25, "Se 4p": 0.16}}, "structure": {"cell": {"a": 8.398, "b": 11.981, "c": 8.64}, "sites": [["Sn", "8c", 0, 0.236, 0], ["Sn", "8d", 0.25, 0, 0.2136], ["Sb", "8b", 0.25, 0.25, 0.2571], ["As", "4a", 0, 0, 0.9993], ["Se", "4a", 0, 0, 0.5049]], "relaxed_in": "r²SCAN+rVV10", "starting_structure": "a calculated one from the Alexandria database"}, "ground_state": {"method": "r²SCAN+rVV10", "program": "our DFT code", "energy_above_hull_meV_per_atom": 36, "magnetic_order": "none"}, "notes_on_the_results": {"notes": ["Part of Sn 5p lies far down, among the s bands, which pull its lower mark down to −10.7 eV, and can pull its centre too, which comes out at −3.84 eV, so neither is given as a value.", "Within 1.5 eV of the Fermi level the density of states, per eV and atom and averaged over about 0.1 eV, is highest (0.66) at the lower end of that range. Within 1.5 eV of the Fermi level it is lowest (0.14) at +1.15 eV."]}, "run_times": {"this_property": ["Our DFT code, r²SCAN+rVV10 single point with density of states (8 atoms, 7×7×7 k-mesh, 12×12×12 k-mesh for the density of states): 86 s on 16 vCPUs (Intel Xeon)."]}}